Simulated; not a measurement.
{"formula": "CsTlZnBr4", "space_group": "P2_1/m", "property": "effective masses", "method": {"name": "r²SCAN+rVV10 without spin–orbit coupling or phonons, as the bare bands' conductivity masses, averaged over each edge's carriers at 300 K", "program": "The DFT code and BoltzTraP2 26.3.1", "known_error": "Without spin–orbit coupling, masses in compounds of Tl, Pb, Bi, Po or At can be far off, and in our tests on two lead chalcogenides were about four times the measured ones or more."}, "notes": ["A carrier's mass is the harmonic mean over directions.", "The distance to the next band is the least at one k-point, among the states within 0.1 eV of the edge.", "Spin–orbit coupling on its heavy atoms can change the masses markedly.", "Coordinates of k are in the reciprocal axes of the conventional cell.", "The remaining notes are on the crystal's structure and ground state.", "Without spin–orbit coupling, the gap in r²SCAN+rVV10 of a halide of Tl or Pb is typically about 10% too narrow.", "With spin–orbit coupling a gap in r²SCAN+rVV10 is usually too narrow, so it needn't be nearer the real one than the gap without."], "values": {"electron_mass_mₑ": 0.72, "electron_masses_by_direction_mₑ": {"along b": 0.52, "at 4° from a": 0.54, "at 4° from the normal to the ab plane": 2.6}, "electron_density_of_states_mass_mₑ": 1.3, "effective_density_of_conduction_states_at_300_K_per_cm3": 3.8e+19, "conduction_bottom_at": "near k = (0.49, 0.32, 0.02)", "distance_to_the_next_conduction_band_eV": 0.13, "hole_mass_mₑ": 1.3, "hole_masses_by_direction_mₑ": {"at 5° from the normal to the bc plane": 0.75, "at 5° from c": 1.4, "along b": 3.9}, "hole_density_of_states_mass_mₑ": 1.5, "effective_density_of_valence_states_at_300_K_per_cm3": 4.8e+19, "valence_top_at": "zone-boundary point k = (0.5, 0, 0)", "distance_to_the_next_valence_band_eV": 0.22}, "structure": {"cell": {"a": 6.661, "b": 7.456, "c": 10.356, "beta": 112.98}, "sites": [["Cs", "2e", 0.1719, 0.25, 0.4051], ["Tl", "2e", 0.3107, 0.25, 0.9712], ["Zn", "2e", 0.6691, 0.25, 0.7874], ["Br", "2e", 0.8702, 0.25, 0.0387], ["Br", "2e", 0.8922, 0.25, 0.6548], ["Br", "4f", 0.442, 0.5119, 0.7308]], "relaxed_in": "r²SCAN+rVV10", "starting_structure": "a calculated one from the Alexandria database"}, "ground_state": {"method": "r²SCAN+rVV10", "program": "dft", "energy_above_hull_meV_per_atom": 0, "magnetic_order": "none"}, "run_times": {"this_property": ["r²SCAN+rVV10 single point with band energies, 6 runs (14 atoms, 24 k-points): from 6 s (bands at 42 k-points) to 25 s (bands at 320 k-points) on 16 vCPUs, summing to 95 s.", "r²SCAN+rVV10 single point with band energies (14 atoms, 24 k-points, bands at 1 k-point): 15 s on 4 vCPUs (Intel Xeon).", "BoltzTraP2, band interpolation and Boltzmann transport (14 atoms, 7 bands, 751 irreducible k-points): 23 s on 4 vCPUs (Intel Xeon).", "Together these used 28 vCPU-minutes."]}}